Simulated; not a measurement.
{"formula": "CrV2O6", "space_group": "P4_2/mnm", "property": "magnetic ordering temperature, exchange couplings and magnons", "method": {"name": "r²SCAN linear response, with a classical Monte Carlo", "program": "The DFT code and UppASD 6.0.2"}, "notes": ["The spins are turned slightly, with all the electrons free to relax, and the energy is mapped on E = −Σ J e·e over pairs of unit vectors, so a positive J favours parallel spins.", "The response leaves out the U with which the crystal was relaxed.", "The Curie–Weiss temperature is much rougher than an ordering temperature, and can have the wrong sign where couplings compete.", "A coupling's neighbours are the number of such pairs that an atom of its first site has, on average.", "The remaining notes are on the crystal's structure and ground state.", "r²SCAN+U can choose the wrong magnetic order, or give one to a crystal that really has none."], "caution": "Some of these results are doubtful; see the notes after them.", "values": {"curie_temperature_K": 459, "mean_field_temperature_K": 647, "curie_weiss_temperature_K": 133, "model_keeps_the_order": true, "magnon_bandwidth_meV": 990, "spin_wave_stiffness_meV_Å2": 313, "exchange_stiffness_pJ_per_m": 5.7, "mean_spins_with_what_they_induce_μB": {"Cr": 2.78, "V": 0.61}, "chief_couplings": [{"pair": "Cr–V", "distance_Å": 2.84, "neighbours": 2, "J_meV": 18.6}, {"pair": "Cr–V", "distance_Å": 3.52, "neighbours": 4, "J_meV": 15.0}, {"pair": "Cr–V", "distance_Å": 3.52, "neighbours": 4, "J_meV": 8.4}, {"pair": "V–V", "distance_Å": 2.91, "neighbours": 1, "J_meV": 44.7}, {"pair": "V–V", "distance_Å": 3.49, "neighbours": 4, "J_meV": 18.4}, {"pair": "V–V", "distance_Å": 4.53, "neighbours": 4, "J_meV": 2.0}, {"pair": "V–V", "distance_Å": 5.35, "neighbours": 4, "J_meV": 1.4}, {"pair": "V–V", "distance_Å": 5.35, "neighbours": 4, "J_meV": -0.8}, {"pair": "Cr–Cr", "distance_Å": 6.4, "neighbours": 4, "J_meV": -2.6}]}, "structure": {"cell": {"a": 4.527, "c": 8.586}, "sites": [["Cr", "2a", 0, 0, 0], ["V", "4e", 0, 0, 0.3307], ["O", "4f", 0.308, 0.308, 0], ["O", "8j", 0.3015, 0.3015, 0.3263]], "relaxed_in": "r²SCAN+U (U = 1 eV on Cr and 1 eV on V)", "starting_structure": "a guess, made by putting other elements into another crystal's structure, and relaxing or resizing it with learned potentials"}, "ground_state": {"method": "r²SCAN+U", "program": "dft", "energy_above_hull_meV_per_atom": 43, "magnetic_order": "ferromagnetic"}, "notes_on_the_results": {"notes": ["An oxide or a halide without a gap is often a false metal, whose couplings can be far from the real crystal's.", "In this calculation it is a metal.", "All of one atom's couplings add up to: Cr +93.1, V +190 meV. The model fades them out between 12 and 24 Å, and each sum is of the faded ones, though the chief couplings are given whole.", "In the model this order is stable against every small turn, so no spiral, canting or other order lies lower.", "Pairs with the small moments of V carry 95% of the couplings. Such moments change their size as they turn, which the model leaves out, so the temperatures are rough.", "The magnons are from linear spin-wave theory without anisotropy. The higher magnons would be broadened by the electrons' spin flips.", "The response is on a k-mesh of 486 points, with a smearing of 0.1 eV.", "A metal's distant couplings converge slowly. In our test on 142 metals of up to 16 atoms, by the force theorem, a k-mesh 1.5 times as fine, with the couplings faded out by 36 Å, changed the mean-field temperature by a median 1%. It changed those stiffnesses and magnon speeds that we would give as values by a median 3%, and one in ten by over 14%, and it reversed the order's stability against small turns in 9 of the metals.", "The remaining notes are on the crystal's structure and ground state.", "Another structure of this formula, one built by analogy with a form of CrTa₂O₆, in space group Pc, lies 13 meV per atom below the crystal.", "The crystal comes out as a metal with its U, which suits insulators: a U favours moments, and an order of charges or orbitals that would open a gap can be missed."]}, "run_times": {"this_property": ["r²SCAN single point (18 atoms, 100 k-points, spin-polarised, light settings): 16 s on 4 vCPUs (AMD EPYC).", "r²SCAN single point with exchange couplings (18 atoms, 486 k-points, spin-polarised): 5.5 min on 8 vCPUs (Intel Xeon).", "UppASD, classical Heisenberg Monte Carlo temperature scan with the model's ground state and spin waves (6 spins and 5,952 couplings per cell, supercells of some thousands of spins): 3.9 min on 4 vCPUs (AMD EPYC).", "Together these used 60 vCPU-minutes."]}}